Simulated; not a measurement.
{"formula": "Zr9Mo4Fe", "space_group": "P6_3/mmc", "property": "a calculation that gave no result", "of": {"calculation": "the vibrations' shifts with pressure"}, "method": {"name": "the vibrations' shifts with pressure, for the crystal as relaxed in r²SCAN", "program": "dft"}, "notes": ["The remaining notes are on the crystal's structure and ground state.", "r²SCAN puts the magnetic metals Cr, Fe and Co too low in energy beside many of their compounds, so one that has been made can seem unstable, most of all where that element is among its competing phases.", "r²SCAN can give a metal moments that are too large, or that the real one lacks, and can choose the wrong order."], "caution": "The crystal's structure or ground state is in some doubt; see the notes after the results.", "structure": {"cell": {"a": 8.832, "c": 8.353}, "sites": [["Zr", "6h", 0.541, 0.082, 0.25], ["Zr", "12k", 0.2007, 0.4014, 0.0585], ["Mo", "2a", 0, 0, 0], ["Mo", "6h", 0.8902, 0.7804, 0.25], ["Fe", "2c", "1/3", "2/3", 0.25]], "relaxed_in": "r²SCAN", "starting_structure": "a calculated one from the Materials Project"}, "ground_state": {"method": "r²SCAN", "program": "dft", "energy_above_hull_meV_per_atom": 38, "magnetic_order": "ferromagnetic", "kind_of_order_is_decided_in_this_method": false}, "notes_on_the_results": {"notes": ["The force constants of the relaxed, squeezed and stretched cells couldn't all be had. The electrons settled in another magnetic state.", "The remaining notes are on the crystal's structure and ground state.", "The magnetic order is undecided, since the lowest states are too close to rank with confidence."]}, "run_times": {"this_calculation": ["r²SCAN relaxation in a fixed cell, 9 runs (28 atoms, 6×6×6 k-mesh, spin-polarised): from 87 s (2 steps) to 4.3 min (4 steps) on 16 vCPUs (AMD EPYC), summing to 25 min.", "r²SCAN finite-difference Γ-point phonons with their ground state (28 atoms, 6×6×6 k-mesh, spin-polarised): 1.7 h on 16 vCPUs (AMD EPYC).", "Together these used 34 vCPU-hours."]}}